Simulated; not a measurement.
{"formula": "Na2Ca3B5O8(SO4)2(OH)2Cl", "space_group": "C2/c", "property": "point defect", "of": {"defect": "Cl on O's site", "site": ["O", "8f", 0.22, 0.0338, 0.3891]}, "method": {"name": "HSE06 supercell at one k-point, with the atoms held where r²SCAN left them after a search in PBEsol, and corrected for its size", "program": "VASP 6.6.1, with our DFT code for the band gap and the permittivities, and pydefect 0.10.1 for the correction"}, "notes": ["Only the nearest neighbours are listed, so longer bonds may be left out.", "The remaining notes are on the crystal's structure and ground state.", "The gap in r²SCAN is typically 20 to 30% too narrow, by our tests."], "caution": "Some of these results are doubtful; see the notes after them.", "values": {"host_band_gap_eV": 7.51, "stable_charges": [1, -1], "transition_levels": [{"charges": "+1/-1", "above_valence_band_eV": 4.66, "below_conduction_band_eV": 2.85}]}, "structure": {"cell": {"a": 10.088, "b": 7.825, "c": 18.704, "beta": 92.82}, "sites": [["Na", "8f", 0.157, 0.2775, 0.0764], ["Ca", "4e", 0, 0.3928, 0.25], ["Ca", "8f", 0.0879, 0.2595, 0.5975], ["H", "8f", 0.1523, 0.0551, 0.423], ["B", "4e", 0, 0.8067, 0.25], ["B", "8f", 0.1658, 0.0137, 0.8175], ["B", "8f", 0.2397, 0.2694, 0.7496], ["S", "8f", 0.1376, 0.477, 0.4223], ["Cl", "4a", 0, 0, 0], ["O", "8f", 0.0128, 0.4548, 0.3759], ["O", "8f", 0.0397, 0.1017, 0.8151], ["O", "8f", 0.1105, 0.3114, 0.7297], ["O", "8f", 0.1352, 0.345, 0.9499], ["O", "8f", 0.1383, 0.3542, 0.4809], ["O", "8f", 0.154, 0.1425, 0.2725], ["O", "8f", 0.22, 0.0338, 0.3891], ["O", "8f", 0.2291, 0.3709, 0.2096], ["O", "8f", 0.2471, 0.0446, 0.6223]], "relaxed_in": "r²SCAN", "starting_structure": "a calculated one from the Materials Project"}, "ground_state": {"method": "r²SCAN", "program": "our DFT code", "energy_above_hull_meV_per_atom": 0, "magnetic_order": "none"}, "notes_on_the_results": {"notes": ["Charges from +1 to −1 were calculated, in a supercell of 198 atoms whose images lie 10.1 Å apart. There, at one mean-value k-point, away from Γ, VASP relaxed 13 defect structures with PBEsol, and then, with r²SCAN, the best at each charge that the defect held. A relaxation stops, often at its first step in the second functional, once it is predicted to gain under 4 meV more in the first or 8 meV in the second, and that gain is counted. One that runs out of steps may have up to 50 meV left. The size correction (after Kumagai and Oba) uses a static permittivity of 6.8 to 7.9 by axis. Of three sites it is on the one that is lowest at a charge of +1, by 0.31 and 0.42 eV in PBEsol. Its other charges were started only there, and on another site its levels may differ. Of the nine sites that O has, only three were calculated.", "VASP then ran HSE06 on three of the defect's structures and on the perfect cell, with the atoms held. Those are the states that were stable in r²SCAN or might become so, and the hybrid hasn't tested any other charge. The valence-band top is the perfect cell's highest level, moved by r²SCAN's step from its k-point to the true top, and the gap of 7.5 eV is HSE06's by our DFT code.", "As the Fermi level rises through the gap, the defect's charge goes from +1 to −1. (+1/−1) lies 4.66 eV above the valence-band top and 2.85 eV below the conduction-band bottom. It takes more than one electron at once (negative U), and there the charge 0 lies 0.28 eV higher.", "Counting from the valence-band top, the study from r²SCAN's energies, in the same gap, has (+1/−1) at 4.64 eV.", "At a charge of +1, it has 1 H at 1.61 Å and 1 B at 2.10 Å, where O had 1 H at 0.97 Å and 1 B at 1.47 Å, and lies 0.4 Å off the site, and one H atom has moved 0.9 Å away from the defect's site. At a charge of −1, it has 1 B at 1.96 Å, 1 Na at 2.73 Å and 1 Ca at 2.83 Å, where O had 1 H at 0.97 Å, 1 B at 1.47 Å, 1 Na at 2.43 Å and 1 Ca at 2.53 Å (of which 1 H is now 2.87 Å away), and one H atom has moved 2.3 Å away from the defect's site.", "HSE06 often makes so wide a gap too narrow, by a few tenths of an eV or, in the widest, by over 2 eV, so levels may lie further from one edge or both than is given, and one just inside the true gap may be missed."], "on_the_method": {"known_error": "This sort of defect wasn't checked systematically, but donors' levels deeper than 0.1 eV were 0.3 eV from measured ones on average, and anion vacancies' 0.5 eV."}}, "run_times": {"this_property": ["Our DFT code, r²SCAN single point (66 atoms, 16 k-points): 10 s on 16 vCPUs (AMD EPYC).", "Our DFT code, HSE06 single point with band energies (66 atoms, 9 k-points, bands at 1 k-point): 3.3 min on 16 vCPUs (AMD EPYC).", "Our DFT code, r²SCAN single point with band energies (66 atoms, 30 k-points, bands at 4 k-points): 13 s on 16 vCPUs (AMD EPYC).", "Our DFT code, r²SCAN DFPT Γ-point phonons, permittivity and Born charges with their ground state (66 atoms, 16 k-points, further k-points of its own for the field's response): 4.1 min on 16 vCPUs (AMD EPYC).", "pydefect, finite-size charge corrections, 14 runs: 2 to 5 s each on 4 vCPUs, summing to 40 s.", "Its runs, timed or not, include those on the perfect crystal, and the semilocal search for the defect's structures."]}}